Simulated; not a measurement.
{"formula": "K2TlCaCl6", "space_group": "P2_1/c", "property": "Bader charges", "method": {"name": "r²SCAN+rVV10, with Bader's analysis of the density", "program": "our DFT code", "known_error": "In our tests on over 100 crystals, our DFT code's and VASP's mean charges of an element differed by 0.01 e in the median, and by about 0.3 e at most, in perchlorates, where our DFT code's match a calculation with all the electrons."}, "notes": ["A Bader charge is not an oxidation state: in a salt it's usually smaller, and in an alloy it also counts how the atoms share the space.", "Our own script averages the atoms' charges, and gives any maximum of the density on a bond between two like atoms of a non-metal or metalloid to those atoms.", "The values leave out spin–orbit coupling.", "The remaining notes are on the crystal's structure and ground state.", "r²SCAN+rVV10 can choose the wrong magnetic order, or give one to a crystal that really has none."], "caution": "The crystal's structure or ground state is in some doubt; see the notes after the results.", "structure": {"cell": {"a": 7.122, "b": 7.713, "c": 12.535, "beta": 123.95}, "sites": [["K", "4e", 0.2159, 0.0873, 0.7492], ["Tl", "2a", 0, 0, 0], ["Ca", "2d", 0.5, 0, 0.5], ["Cl", "4e", 0.1301, 0.1858, 0.4421], ["Cl", "4e", 0.2628, 0.6972, 0.4397], ["Cl", "4e", 0.3754, 0.0369, 0.2538]], "relaxed_in": "r²SCAN+rVV10", "starting_structure": "a calculated one from the Alexandria database"}, "values": {"mean_charges_e": {"K": 0.87, "Tl": 1.06, "Ca": 1.59, "Cl": -0.73}, "mean_basin_volumes_Å3": {"K": 21.2, "Tl": 23.0, "Ca": 13.0, "Cl": 34.5}}, "ground_state": {"method": "r²SCAN+rVV10", "program": "our DFT code", "energy_above_hull_meV_per_atom": 74, "magnetic_order": "antiferromagnetic"}, "notes_on_the_results": {"notes": ["The remaining notes are on the crystal's structure and ground state.", "The ground state's band edges weren't searched for again with spin–orbit coupling, so its gap with that may be too wide.", "In r²SCAN+rVV10, a gap as narrow as this crystal's is often half the real one, or less.", "By the formula's charges, its Tl has a partly filled s shell, so in the real crystal those ions may split into two valences, and have no moments. In our tests the lowest forms of BaBiO₃, SrBiO₃ and BiO₂ had two Bi sites and no moments."]}, "run_times": {"this_property": ["Our DFT code, r²SCAN+rVV10 single point with Bader charges (40 atoms, 36 k-points, spin-polarised): 72 s on 16 vCPUs (Intel Xeon)."]}}